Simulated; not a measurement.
{"formula": "BaAuAs", "space_group": "P6_3/mmc", "property": "surface energy and work function", "of": {"face": "(1 0 -1 0)", "termination": "AuAs, with 2 Ba at 1.32 Å beneath it as cut"}, "method": {"name": "r²SCAN+rVV10 on a slab", "program": "dft", "known_error": "In our r²SCAN tests, work functions were 0.2 eV too low on average and up to 0.7 (37 faces of 16 crystals), and five elements' mean surface energies within 21% of measurement; compounds' are untested."}, "notes": ["The surface stress is rough: in our test on one face of a metal, it went from 0.8 to 1.9 N/m with the mesh and the thickness.", "The cut breaks 9.7 Au–As (2.63 Å), 9.7 Ba–As (3.47 Å) and 9.7 Ba–Au (3.47 Å) bonds per nm², for the two new faces together.", "The slab is bare and stoichiometric. A learned potential (PET-OMat) chose its cut and starting positions, from which r²SCAN+rVV10 relaxed it. A reconstruction may have been missed, and no other thickness was tried.", "The values leave out spin–orbit coupling."], "caution": "Some of these results are doubtful; see the notes after them.", "values": {"surface_energy_J_per_m2": 1.24, "work_function_eV": 4.49, "tensile_surface_stress_averaged_over_directions_N_per_m": 0.1, "outer_atoms_move_out_from_slab_middle_A": {"Au": -0.16, "As": -0.22}}, "structure": {"cell": {"a": 4.553, "c": 9.032}, "sites": [["Ba", "2a", 0, 0, 0], ["Au", "2c", "1/3", "2/3", 0.25], ["As", "2d", "1/3", "2/3", 0.75]], "relaxed_in": "r²SCAN+rVV10", "starting_structure": "a calculated one from the Materials Project", "slab": {"atoms": 24, "thickness_A": 15.8, "surface_cell": {"a": 4.55, "b": 9.03, "gamma": 90.0}}}, "ground_state": {"method": "r²SCAN+rVV10", "program": "dft", "energy_above_hull_meV_per_atom": 0, "magnetic_order": "none"}, "notes_on_the_results": {"notes": ["Those differ slightly, which adds to the error of any difference between the runs, and can by itself fail a check.", "Another cut of this face gives 1.08 J/m²."]}, "run_times": {"this_property": ["The learned potential PET-OMat, first guess at the structure, which DFT may not use (6 atoms): 9 s on 4 vCPUs (AMD EPYC).", "The learned potential PET-OMat, screening and relaxations of candidate slabs, 3 runs (at most 112 atoms): from 23 s (1 face) to 3.0 min (13 faces) on 16 vCPUs (AMD EPYC), summing to 4.0 min.", "r²SCAN+rVV10 relaxation in a fixed cell, 4 runs (cell with vacuum): from 79 s (24 atoms, 40 k-points, 5 steps) to 2.8 min (30 atoms, 32 k-points, 6 steps) on 16 vCPUs (Intel Xeon), summing to 6.9 min.", "r²SCAN+rVV10 single point, 4 runs: from 38 s (12 atoms, 672 k-points) to 77 s (30 atoms, 60 k-points, cell with vacuum) on 16 vCPUs (Intel Xeon), summing to 4.0 min.", "r²SCAN+rVV10 single point, 2 runs (6 atoms): 41 s (1,224 k-points) and 67 s (1,320 k-points) on 4 vCPUs (AMD EPYC).", "r²SCAN+rVV10 single point (24 atoms, 84 k-points, cell with vacuum): 1.9 min on 16 vCPUs (Intel Xeon).", "Together these used 4.6 vCPU-hours.", "These runs were for 4 cuts of its faces together."]}}